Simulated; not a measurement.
{"formula": "Ca3Ta2O8", "space_group": "C2/c", "property": "relaxed structure and formation energy", "method": {"name": "r²SCAN", "program": "dft", "known_error": "On oxides and halides in our tests, it missed measured formation enthalpies by 0.07 eV per atom and volumes by 1% on average. Its competing phases and elements may have used one too. Put on one zero, their energies agreed within 0.13 meV per atom in nine of ten, but about one magnetic run in fifty ended in another state."}, "notes": ["A learned potential took the relaxation's first steps, and DFT finished it. No distortion of lower symmetry was looked for, except any that an order of spins or orbitals brings, so the crystal may be unstable against one.", "The values with spin–orbit coupling rest on a further run, with no atom moved. All the others leave it out.", "The hull is built from a list of measured and predicted phases of these elements, in the same method. Most of those were relaxed by a learned potential and then loosely by DFT, which in a few left the potential's cell as it was.", "In our tests the cohesive energies of 22 transition metals missed by 0.4 eV per atom on average, and a compound carries its elements' errors in proportion.", "A label such as Ca1 counts that element's sites, in the structure's order.", "The formation energy is relative to fcc Ca, bcc Ta and O₂ molecules.", "The relaxed crystal is itself among the listed phases, one from the Materials Project.", "In a wide-gap oxide of Ti, V, Nb, Ta, Mo or W, the gap in r²SCAN is typically 0 to 15% below the measured edge of absorption, by our tests."], "structure": {"cell": {"a": 9.974, "b": 8.774, "c": 9.088, "beta": 113.41}, "sites": [["Ca", "4e", 0, 0.2223, 0.25], ["Ca", "8f", 0.1695, 0.0663, 0.0018], ["Ta", "8f", 0.0764, 0.3576, 0.6214], ["O", "8f", 0.023, 0.4199, 0.1122], ["O", "8f", 0.0602, 0.1583, 0.5293], ["O", "8f", 0.1228, 0.3117, 0.8566], ["O", "8f", 0.2227, 0.0955, 0.3169]], "relaxed_in": "r²SCAN", "before_relaxation": {"source": "a calculated one from the Alexandria database", "space_group": "C2/c", "cell": {"a": 10.034, "b": 8.855, "c": 9.211, "beta": 113.31}, "sites": [["Ca", "4e", 0, 0.2238, 0.25], ["Ca", "8f", 0.1698, 0.0658, 0.0011], ["Ta", "8f", 0.076, 0.3574, 0.6212], ["O", "8f", 0.021, 0.4206, 0.1113], ["O", "8f", 0.0592, 0.1583, 0.529], ["O", "8f", 0.1235, 0.3115, 0.8557], ["O", "8f", 0.2228, 0.0962, 0.3184]]}}, "values": {"formation_energy_eV_per_atom": -3.279, "energy_above_hull_meV_per_atom": 58, "cohesive_energy_eV_per_atom": 6.73, "band_gap_eV": 4.72, "gap_is_direct": false, "least_direct_gap_eV": 4.75, "density_g_per_cm3": 5.55, "volume_Å3_per_atom": 14.03, "magnetic_order": "none", "formation_energy_with_spin_orbit_eV_per_atom": -3.277, "band_gap_with_spin_orbit_eV": 4.68, "least_direct_gap_with_spin_orbit_eV": 4.72, "dimensions_of_bonding": 3, "is_polar": false, "nearest_neighbours_Å": {"Ta–O": 1.9, "Ca–O": 2.2}, "neighbours": {"Ca1": "6 O (2 at 2.20, 2 at 2.34 and 2 at 2.43 Å)", "Ca2": "6 O at 2.23 to 2.71 Å [distorted CaO₆ trigonal prism]", "Ta": "6 O at 1.90 to 2.11 Å [TaO₆ octahedron, uneven bonds, angles 72 to 106°]", "O1": "2 Ta at 2.02 and 2.03 Å and 1 Ca at 2.20 Å", "O2": "1 Ta at 1.92 Å and 3 Ca (1 at 2.31, 1 at 2.34 and 1 at 2.43 Å)", "O3": "2 Ta at 2.04 and 2.11 Å and 2 Ca at 2.23 and 2.47 Å", "O4": "1 Ta at 1.90 Å and 3 Ca (1 at 2.34, 1 at 2.42 and 1 at 2.71 Å)"}, "shortest_distances_of_other_pairs_Å": {"Ta–Ta": 3.26, "Ca–Ta": 3.37, "Ca–Ca": 3.38}, "lowest_mixture_of_other_formulas": [{"formula": "Ca4Ta2O9", "space_group": "P2_1/c", "share_of_atoms": 0.577, "formation_energy_eV_per_atom": -3.342, "structure_is_from": "the Materials Project"}, {"formula": "Ca2Ta2O7", "space_group": "P2_1", "share_of_atoms": 0.423, "formation_energy_eV_per_atom": -3.328, "structure_is_by_analogy": true}], "energy_above_that_mixture_meV_per_atom": 58}, "notes_on_the_results": {"notes": ["Through its 6 O, Ca1 shares edges with 4 Ca and 2 Ta, and corners with 4 Ta. Through its 6 O, Ca2 shares edges with 4 Ca and 2 Ta, and corners with 2 Ca (Ca–O–Ca 132°) and 4 Ta. Through its 6 O, Ta shares edges with 3 Ca and 2 Ta, and corners with 6 Ca.", "Another structure of this formula, one from the Materials Project in space group I4_1/a, lies 33 meV per atom below the crystal. That structure has a formation energy of −3.311 eV per atom and 13.1 Å³ per atom, and is listed with 52 atoms in its primitive cell. On its own mesh of k-points, that structure's gap is 4.8 eV in r²SCAN.", "No moments survive from a start with parallel spins.", "The band gap is indirect, from Γ to the zone-boundary point k = (0.5, 0.5, 0). The least direct gap lies at the zone-boundary point k = (0.5, 0.5, 0). Here k is in the reciprocal axes of the conventional cell."]}, "run_times": {"relaxation_and_ground_state": ["The learned potential PET-MAD, first guess at the structure, which DFT may not use (26 atoms): 15 s on 4 vCPUs (AMD EPYC).", "r²SCAN single point, 2 runs (26 atoms): 10 s (32 k-points, spin-polarised) and 14 s (128 k-points) on 16 vCPUs (AMD EPYC).", "r²SCAN single point (26 atoms, 18 k-points): 14 s on 4 vCPUs (Intel Xeon).", "r²SCAN relaxation (26 atoms, 32 k-points, 6 steps): 8 s on 16 vCPUs (AMD EPYC).", "r²SCAN single point with band energies, 2 runs (26 atoms, 32 k-points): 10 s (bands at 49 k-points) and 17 s (bands at 72 k-points) on 16 vCPUs (AMD EPYC).", "r²SCAN+SOC single point with band energies (26 atoms, 18 k-points, bands at 12 k-points): 12 s on 16 vCPUs (AMD EPYC).", "Together these used 21 vCPU-minutes."]}}